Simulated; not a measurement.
{"formula": "SnS", "space_group": "Pnma", "property": "relaxed structure and ground state", "method": {"name": "revPBE", "program": "dft", "in_general": "The crystal is relaxed with density functional theory in a plane-wave PAW code, using revPBE, a GGA functional, with spin. DFT starts from a learned potential's guess (PET-MAD or PET-OMat) where that lies near the starting structure, and from the starting structure too where the guess goes far. A few collinear magnetic orders are tried wherever a moment survives, and the relaxation keeps the starting symmetry unless such an order lowers it. All this is at 0 K, for perfectly ordered crystals, without zero-point energy, spin–orbit coupling, a Hubbard U or long-range dispersion forces."}, "structure": {"cell": {"a": 11.787, "b": 4.028, "c": 4.626}, "sites": [["Sn", "4c", 0.1256, 0.25, 0.1386], ["S", "4c", 0.3461, 0.25, 0.0163]], "relaxed_in": "revPBE", "starting_structure": "a measured one from the Crystallography Open Database", "before_relaxation": {"space_group": "Pnma", "cell": {"a": 11.2, "b": 3.987, "c": 4.334}, "sites": [["Sn", "4c", 0.1194, 0.25, 0.1198], ["S", "4c", 0.3508, 0.25, 0.0207]]}}, "values": {"volume_Å3_per_atom": 27.46, "density_g_per_cm3": 4.56, "formation_energy_eV_per_atom": -0.402, "band_gap_eV": 1.2, "least_direct_gap_eV": 1.45, "magnetic_order": "none"}, "measured": ["Measured at an unlisted temperature: a = 11.200 Å, b = 3.987 Å and c = 4.334 Å (Zeitschrift für Kristallographie 148, 295, 1978; COD 8104281). The relaxed volume is 13.5% larger. In the measured cell, the relaxed fractional coordinates put every atom within 0.11 Å of its measured place."], "notes_on_the_results": {"notes": ["Relaxed SnS: space group Pnma, 8 atoms in the primitive cell, 27.46 Å³ per atom, 4.56 g/cm³", "Neighbours: Sn has 3 S (1 at 2.66 and 2 at 2.69 Å) [SnS₃ trigonal pyramid]. S has 3 Sn (1 at 2.66 and 2 at 2.69 Å). The shortest Sn–Sn distance is 3.80 Å.", "The strongest bonds, judged by their lengths, form layers, and the shortest contact between those is Sn–S at 3.66 Å.", "Formation energy: −0.402 eV per atom, from grey Sn (space group Fd-3m) and orthorhombic S₈ (space group Fddd).", "Magnetism: no moments survive from a start with parallel spins.", "Band gap (revPBE): 1.20 eV, indirect, from a point near k = (0, 0, 0.46) to a point near k = (0.02, 0.36, 0.01). The least direct gap is 1.45 eV, at a point near k = (0, 0.33, 0). Here k is in the reciprocal axes of the conventional cell."]}, "run_times": {"this_calculation": ["revPBE single point (8 atoms, 50 k-points, spin-polarised): 12 s on 4 vCPUs (Intel Xeon).", "revPBE relaxation, 2 runs (8 atoms): 63 s (50 k-points, 15 steps) and 70 s (168 k-points, 8 steps) on 4 vCPUs (AMD EPYC).", "revPBE single point with band energies, 4 runs (8 atoms, 48 k-points): from 4 s (bands at 6 k-points) to 14 s (bands at 86 k-points) on 4 vCPUs (AMD EPYC), summing to 37 s.", "Together these used 12 vCPU-minutes."]}}